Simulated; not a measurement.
{"formula": "YNi4ZnSn2", "space_group": "R-3m", "property": "plasma frequency and Fermi velocity", "method": {"name": "r²SCAN", "program": "The DFT code and BoltzTraP2 26.3.1", "known_error": "In our tests on 28 metals, its plasma frequencies missed the measured ones by 13% in the median and were mostly too high, most of all in the magnets Fe and FeSn, at 1.7 and 2.6 times the measured."}, "notes": ["BoltzTraP2 interpolated the bands from 213 irreducible k-points. The sums over the Fermi surface are at 300 K, without spin–orbit coupling. The plasma frequency is Drude's, unscreened. All electrons are taken to have one mean free path λ, which isn't calculated. Correlations that make electrons heavier are left out."], "structure": {"cell": {"a": 4.219, "c": 24.669}, "sites": [["Y", "3a", 0, 0, 0], ["Ni", "6c", 0, 0, 0.135], ["Ni", "6c", 0, 0, 0.4036], ["Zn", "3b", 0, 0, 0.5], ["Sn", "6c", 0, 0, 0.2433]], "relaxed_in": "r²SCAN", "starting_structure": "a calculated one from the Alexandria database"}, "values": {"plasma_frequency_eV": 4.81, "rms_fermi_velocity_1e5_m_per_s": 5.1, "resistivity_times_mean_free_path_1e-16_ohm_m2": 11.5, "lowest_plasma_frequency_eV": 3.61, "highest_plasma_frequency_eV": 5.3, "resistivity_times_mean_free_path_along_best_axis_1e-16_ohm_m2": 9.5, "resistivity_times_mean_free_path_along_worst_axis_1e-16_ohm_m2": 20.2}, "ground_state": {"method": "r²SCAN", "program": "dft", "energy_above_hull_meV_per_atom": 91, "magnetic_order": "none"}, "notes_on_the_results": {"notes": ["The plasma frequency is 5.30 eV in the ab plane and 3.61 along c, with a root mean square of 4.81. On their own k-mesh, these sums have 0.54 states per eV and atom at the Fermi level.", "The resistivity times λ is 9.50 × 10⁻¹⁶ Ω m² in the ab plane and 20.2 along c, with a harmonic mean of 11.5."]}, "run_times": {"this_property": ["r²SCAN single point with band energies (8 atoms, 432 k-points, bands at 80 k-points): 21 s on 4 vCPUs (Intel Xeon).", "r²SCAN single point with band energies, 2 runs (8 atoms, 432 k-points): 13 s (bands at 320 k-points) and 16 s (bands at 213 k-points) on 16 vCPUs.", "BoltzTraP2, band interpolation and Boltzmann transport, 2 runs (8 atoms, 6 bands): 8 s (80 irreducible k-points) and 9 s (213 irreducible k-points) on 4 vCPUs (AMD EPYC).", "Together these used 10 vCPU-minutes."]}}